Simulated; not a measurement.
{"formula": "CdCO3", "space_group": "R-3c", "property": "the elastic constants, and the bulk, shear and Young's moduli", "method": {"name": "small strains, starting from the crystal as relaxed in r²SCAN", "program": "VASP 6.6.1", "run_in": "r²SCAN", "as_run": ["VASP strained the relaxed crystal, in r²SCAN."], "by_quantity": ["bulk modulus: r²SCAN, Hill's mean"], "in_general": "The cell is strained slightly along each independent direction, its atoms are relaxed, and the elastic constants are read from the stresses, in the ground state's own method and magnetic order. The moduli are Hill's means for a dense polycrystal at 0 K. They say how a perfect crystal gives at first, and nothing of when it yields or breaks. Our DFT code, VASP or ABINIT gives the forces and stresses, and our own scripts fit the constants to them. Outside our DFT code they also relax the atoms, and they correct VASP's stress for its cutoff."}, "notes": ["VASP strained the relaxed crystal, in r²SCAN."], "values": {"bulk_modulus_in_GPa": 104, "shear_modulus_in_GPa": 36, "Young's_modulus_in_GPa": 97}, "structure": {"cell": {"a": 4.942, "c": 16.292}, "sites": [["Cd", "6b", 0, 0, 0], ["C", "6a", 0, 0, 0.25], ["O", "18e", 0.2603, 0, 0.25]], "relaxed_in": "r²SCAN", "starting_structure": "a measured one from the Crystallography Open Database"}, "notes_on_the_results": {"notes": ["Elastic constants in GPa (atoms relaxed under strains of about 1%, x along a and y in the plane of a and b): C₁₁ = 192, C₁₂ = 98.9, C₁₃ = 79.2, C₃₃ = 105, C₄₄ = 36.0, C₁₄ = 15.4.", "A polycrystal, by Hill's mean: bulk modulus 104 GPa, shear modulus 35.9 GPa, Young's modulus 96.7 GPa, Poisson's ratio 0.35."]}, "run_times": {"this_calculation": ["The learned potential PET-OMat, finite-difference Hessian to precondition DFT's relaxation, 5 runs (10 atoms): 4 to 5 s each on 4 vCPUs (AMD EPYC), summing to 24 s.", "VASP, r²SCAN relaxation in a fixed cell for the elastic constants, 5 runs (10 atoms, 196 k-points): from 38 s (1 step) to 3.4 min (3 steps) on 16 vCPUs, summing to 11 min.", "Together these used 3.0 vCPU-hours."]}}